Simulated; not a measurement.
{"formula": "MnPd4Ag", "space_group": "Pmmm", "property": "electric field gradients and quadrupole couplings", "method": {"name": "r²SCAN", "program": "our DFT code", "known_error": "In our tests on 74 crystals, none a known magnet or with a U, 83 quadrupole couplings lay typically 10% from the measured ones, but small ones can be far off, and in four salts with nearly degenerate d orbitals Fe's Mössbauer splittings were mostly 1.6 to 3 times too large."}, "notes": ["The gradients are for atoms at rest. Vzz is the tensor's principal value of largest size. A coupling is the size of eQVzz/h, for the isotope's tabulated quadrupole moment Q (Stone, IAEA, INDC(NDS)-0833, 2021). A site's number counts its element's sites in the structure's order.", "The gradients are those of the magnetic state, whose order, uneven filling of the orbitals or slight distortion can give a site a gradient or an asymmetry that the structure's symmetry forbids. Where it makes a site's atoms differ, the largest is given. An NQR line leaves out the hyperfine field of that order, which would split it.", "The remaining notes are on the crystal's structure and ground state.", "r²SCAN can give a metal moments that are too large, or that the real one lacks, and can choose the wrong order."], "caution": "Some of these results are doubtful; see the notes after them.", "structure": {"cell": {"a": 2.812, "b": 3.873, "c": 8.418}, "sites": [["Mn", "1a", 0, 0, 0], ["Pd", "2q", 0, 0, 0.3265], ["Pd", "2t", 0.5, 0.5, 0.1601], ["Ag", "1h", 0.5, 0.5, 0.5]], "relaxed_in": "r²SCAN", "starting_structure": "a calculated one from the Alexandria database"}, "values": {"sites": {"Mn": {"Vzz_1e21_V_per_m2": 2.31, "asymmetry": 0.41, "Vzz_axis": "along a (towards a neighbouring Mn)", "isotope": "55Mn", "quadrupole_coupling_size_MHz": 18.4, "highest_NQR_line_MHz": 5.36}, "Pd1": {"Vzz_1e21_V_per_m2": 1.59, "asymmetry": 0.52, "isotope": "105Pd", "quadrupole_coupling_size_MHz": 25.4, "highest_NQR_line_MHz": 7.28}, "Pd2": {"Vzz_1e21_V_per_m2": 1.6, "asymmetry": 0.07, "isotope": "105Pd", "quadrupole_coupling_size_MHz": 25.6, "highest_NQR_line_MHz": 7.67}, "Ag": {"Vzz_1e21_V_per_m2": 0.83, "asymmetry": 0.67}}}, "ground_state": {"method": "r²SCAN", "program": "our DFT code", "energy_above_hull_meV_per_atom": 37, "magnetic_order": "antiferromagnetic"}, "notes_on_the_results": {"notes": ["By Löwdin's projections, Mn's d orbitals hold 5.40 electrons, and dxy + dx²−y² − (dxz + dyz)/2 − dz² is +0.02, with z along the axis of Vzz. These counts move charge from anions to cations, so they compare only between sites with like neighbours, and to about 0.03 electron. A positive imbalance makes Vzz more positive, but uneven p orbitals, which aren't counted, often outweigh it.", "The gradient at Pd1 and Pd2 is what is left of large parts that cancel. In our repeats of gradients over 0.3 × 10²¹ V/m² that passed our other checks, our DFT code's and VASP's sizes differed by over a quarter at 3 of 36 sites of Pd and 12 of 55 of Pt.", "At Pd1, Pd2 and Ag, a coarser mesh of k-points may change the gradient by up to a quarter, or by 0.04 × 10²¹ V/m² where it is small."]}, "run_times": {"this_property": ["Our DFT code, r²SCAN single point with electric field gradients, 2 runs (12 atoms, spin-polarised): 26 s (486 k-points) and 42 s (1,080 k-points) on 16 vCPUs (AMD EPYC).", "Our DFT code, r²SCAN single point (12 atoms, 486 k-points, spin-polarised): 62 s on 16 vCPUs (Intel Xeon).", "Together these used 35 vCPU-minutes."]}}